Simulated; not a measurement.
{"formula": "SrHI3O9", "space_group": "P2_1/c", "property": "the gap in a hybrid made for molecules, with unscreened exchange at long range", "method": {"name": "a long-range corrected hybrid, starting from the crystal as relaxed in r²SCAN", "program": "dft", "settings": {"hybrid": "LC-wPBE"}, "run_in": "LC-ωPBE", "as_run": ["The DFT code calculated the crystal as relaxed in r²SCAN, with no atom moved, in LC-ωPBE, which has no exact exchange at short range and 100% at long range, on PBE."], "in_general": "CAM-B3LYP (Yanai et al., 2004) and LC-ωPBE (Vydrov and Scuseria, 2006) lack a crystal's screening. Spin–orbit coupling and zero-point motion are left out. Allowing for those, in our tests CAM-B3LYP's gaps were 1 to 3 eV too wide in semiconductors and main-group oxides, and LC-ωPBE's 4 to 5, reaching 5 and 7 with partly filled d shells. CAM-B3LYP was within about 1 eV in alkali halides and alkaline-earth fluorides. The DFT code gives the levels and the moments. Our own scripts find the band edges, taking levels between the k-mesh's points from a like hybrid of shorter range."}, "notes": ["The DFT code calculated the crystal as relaxed in r²SCAN, with no atom moved, in LC-ωPBE, which has no exact exchange at short range and 100% at long range, on PBE."], "values": {"band_gap_by_LC-ωPBE_in_eV": 9.8}, "structure": {"cell": {"a": 7.085, "b": 16.1, "c": 7.385, "beta": 93.13}, "sites": [["Sr", "4e", 0.2401, 0.0437, 0.376], ["H", "4e", 0.0545, 0.63, 0.8138], ["I", "4e", 0.1515, 0.2307, 0.0324], ["I", "4e", 0.2667, 0.5256, 0.3772], ["I", "4e", 0.3814, 0.6859, 0.8641], ["O", "4e", 0.1147, 0.5144, 0.1736], ["O", "4e", 0.1401, 0.1849, 0.259], ["O", "4e", 0.1528, 0.1628, 0.6152], ["O", "4e", 0.1764, 0.0547, 0.0191], ["O", "4e", 0.1785, 0.6114, 0.769], ["O", "4e", 0.2198, 0.7455, 0.4695], ["O", "4e", 0.4094, 0.2213, 0.0129], ["O", "4e", 0.4459, 0.615, 0.0454], ["O", "4e", 0.478, 0.0245, 0.8011]], "relaxed_in": "r²SCAN", "starting_structure": "a calculated one from the Open Quantum Materials Database"}, "notes_on_the_results": {"notes": ["Band gap (LC-ωPBE): 9.80 eV, indirect, from Γ to the zone-boundary point k = (0.5, 0, 0). The least direct gap is 9.83 eV, at the zone-boundary point k = (0.5, 0, 0). r²SCAN's own gap is 3.70 eV, and direct. Here k is in the reciprocal axes of the conventional cell."]}, "run_times": {"this_calculation": ["LC-ωPBE single point (56 atoms, 8 k-points): 4.1 min on 32 vCPUs (AMD EPYC).", "The DFT code, double-range-separated hybrid single point with band energies (56 atoms, 8 k-points, bands at 4 k-points): 10 min on 32 vCPUs (Intel Xeon).", "Together these used 7.7 vCPU-hours."]}}